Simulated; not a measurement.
{"formula": "Zr5Pb3Si", "space_group": "P6_3/mcm", "property": "electric field gradients and quadrupole couplings", "method": {"name": "r²SCAN", "program": "dft", "known_error": "In our tests on 74 crystals, 83 quadrupole couplings of various elements lay typically 10% from the measured ones, and within 25% four times in five, though small ones can be far off."}, "notes": ["The gradients are for atoms at rest. Vzz is the tensor's principal value of largest size. A coupling is the size of eQVzz/h, for the isotope's tabulated quadrupole moment Q (Stone, IAEA, INDC(NDS)-0833, 2021). A site's number counts its element's sites in the structure's order.", "Spin–orbit coupling is left out, which can move the gradients at and beside Pb. In our tests it moved some heavy elements' by next to nothing, and Bi's in Bi₂Se₃ by over half.", "We haven't compared a gradient at Pb with measurement, so the known error doesn't cover it."], "caution": "Some of these results are doubtful; see the notes after them.", "values": {"sites": {"Zr1": {"Vzz_1e21_V_per_m2": -2.1, "asymmetry": 0.0, "Vzz_axis": "along c (towards a neighbouring Zr)", "isotope": "91Zr", "quadrupole_coupling_size_MHz": 8.92, "highest_NQR_line_MHz": 2.68}, "Zr2": {"Vzz_1e21_V_per_m2": -2.26, "asymmetry": 0.38, "Vzz_axis": "at right angles to c", "isotope": "91Zr", "quadrupole_coupling_size_MHz": 9.63, "highest_NQR_line_MHz": 2.81}, "Pb": {"Vzz_1e21_V_per_m2": -25.6, "asymmetry": 0.61}, "Si": {"Vzz_1e21_V_per_m2": 3.89, "asymmetry": 0.0}}}, "structure": {"cell": {"a": 8.78, "c": 5.939}, "sites": [["Zr", "4d", "1/3", "2/3", 0], ["Zr", "6g", 0.2543, 0, 0.25], ["Pb", "6g", 0.6054, 0, 0.25], ["Si", "2b", 0, 0, 0]], "relaxed_in": "r²SCAN", "starting_structure": "a calculated one from the Materials Project"}, "ground_state": {"method": "r²SCAN", "program": "dft", "energy_above_hull_meV_per_atom": 0, "magnetic_order": "none"}, "notes_on_the_results": {"notes": ["At Pb and Si, a coarser mesh of k-points may change the gradient by up to a quarter, or by 0.04 × 10²¹ V/m² where it is small."]}, "run_times": {"this_property": ["r²SCAN single point with electric field gradients, 2 runs (18 atoms): 13 s (324 k-points) and 18 s (704 k-points) on 16 vCPUs (AMD EPYC)."]}}